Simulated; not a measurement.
{"material": "a (001) superlattice of perovskite BaTiO₃ and BaZrO₃, with 1 and 1 planes of cations in turn, stress-free", "wanted": "its permittivity, soft modes and gap, as a capacitor's dielectric", "series": ["a (001) superlattice of perovskite BaTiO₃ and another oxide, with 1 and 1 planes of cations in turn, stress-free: that oxide changes", "a (hkl) superlattice of perovskite BaTiO₃ and BaZrO₃, with 1 and 1 planes of cations in turn, stress-free: the layers' plane changes", "a (001) superlattice of perovskite BaTiO₃ and BaZrO₃, stress-free: the number of planes of each changes"], "method": "Plane-wave PAW DFT in VASP 6.6.1 (a patched build, r10), at 0 K and without spin, in a neutral periodic cell, Ba₈Ti₄Zr₄O₂₄. It has a cutoff of 600 eV, mostly the GW potentials, a correction for Pulay stress, and 8 k-points, moved a quarter of a step off Γ. The learned potential PET-MAD searched for distortions from 34 shaken starts, and PBEsol relaxed its lowest 3 minima and went on from the lowest. Each functional relaxed the atoms and the lattice itself, and went on downhill wherever a vibration at Γ was unstable, alone or with a strain, whose stiffness was taken from the learned potential. So only distortions with this cell's period were tried. Force constants are by central differences: along all 117 directions in PBEsol, and along the soft and polar ones (18 in r²SCAN+rVV10 and 21 in the LDA) in the others, with PBEsol's between the rest. Optical permittivities and Born charges are by perturbation theory, which VASP doesn't have for meta-GGAs. So each permittivity that is labelled r²SCAN+rVV10 has that functional's structure and forces, but PBEsol's optical part and Born charges on that structure. For fields of 1 MV/cm, the atoms are relaxed at fixed strain under the field's forces on their zero-field Born charges, with the symmetry that the field leaves. Gaps are on a finer mesh through Γ. A hybrid's is for the r²SCAN+rVV10 structure, as PBEsol's gap there plus the hybrid's change from it on a coarse mesh. The dielectric-dependent hybrid is PBE0 with its share of exact exchange set to 1 over PBEsol's mean optical permittivity there.", "definitions": "Permittivities are relative and at fixed strain, for one domain with classical ions at 0 K, and have no part from moving walls, hopping defects or carriers. a, b and c are the conventional axes of the ideal perovskite structure, as this cell deforms them. Where it shears them, values along a, b and c are along the three perpendicular directions that lie nearest to them. A mean is a third of the trace. A numerical range is for every force constant being 0.1 eV/Å² stiffer or softer, and a permittivity is given as over a value where a direction that carries a dipole is too flat to resolve. The permittivity between two fields is the change in electric displacement over the change in field, each applied to the relaxed cell. An axis's soft mode is the lowest transverse vibration that gives at least a tenth of the ions' permittivity along it, or else the one that gives most. Where several give about a tenth, a slight change in the forces can change which that is. A negative frequency is an imaginary one. A polar distortion is one that allows a polarisation which the ions on their ideal sites wouldn't, and may be only a dopant's off-centring. Shifts are from the nearest ideal sites, less the anions' mean shift. Their polarisation has no part from the electrons, and includes that of the atoms that move around a dopant or vacancy, which isn't ferroelectricity. Space groups hold within 0.012 Å, and coordinations are Hoppe's effective ones. A cell's framework is the bonds of the cations on Ti's sites, up to 1.3 times each one's mean length. The cell counts as its phase while it keeps most of the ideal framework's bonds, gains few others, and keeps roughly its shape, so it may be tilted, distorted, or rebuilt around a dopant.", "known_errors": ["Against measurements, where the first method is judged by marks that were set beforehand. In these checks alone, a cell with any polar distortion counts as having a 1/ε of 0, since none of the measured crystals is ferroelectric.", "1/ε of titanates and KTaO₃ at room temperature, in r²SCAN+rVV10, PBEsol and the LDA: 5 values are off by a mean 46%, 61% and 32%, or with signs −43%, −61% and −12% (mark 20%). That misses. Scored again afterwards, with each polar cell's own permittivity: 5 values are off by a mean 36%, 42% and 32%, or with signs −33%, −41% and −12%.", "1/ε of rutile, titanates and BaZrO₃ under 50 K, in r²SCAN+rVV10, PBEsol and the LDA: 6 values are off by a mean 32%, 49% and 31%, or with signs −27%, −49% and −2.7% (mark 20%). That misses.", "1/ε between undoped oxides or their axes, in r²SCAN+rVV10, PBEsol and the LDA: 20 changes are off by 23%, 24% and 26% of their mean size (mark 50%); the sign is right in 20, 20 and 20 of 20 (mark 80%). That passes. Scored again afterwards, with each polar cell's own permittivity: 20 changes are off by 24%, 26% and 26% of their mean size; the sign is right in 20, 19 and 20 of 20.", "Whether a crystal, alloy or strained film is ferroelectric when cold, in r²SCAN+rVV10, PBEsol and the LDA: it's right in 17, 15 and 17 of 19 (mark 80%). That passes.", "SrTiO₃'s permittivity between ±1 MV/cm at room temperature, from a fit that is probably extrapolated, and which of two directions in rutile a field lowers more, in r²SCAN+rVV10, PBEsol and the LDA: 1 value is off by 39%, 54% and 17%, or with signs 39%, 54% and 17% (mark 30%); the sign is right in 1, 1 and 1 of 1 (mark 100%). That misses.", "Undoped oxides' soft modes at room temperature, in r²SCAN+rVV10, PBEsol and the LDA: 11 values are off by a mean 17%, 27% and 15%, or with signs −14%, −27% and −9% (mark 15%). That misses.", "Undoped oxides' lattice constants at room temperature, in r²SCAN+rVV10, PBEsol and the LDA: 12 values are off by a mean 0.2%, 0.3% and 1.2%, or with signs −0.2%, −0.3% and −1.2% (mark 0.5%). That passes.", "Undoped oxides' optical permittivity, which for the first method is PBEsol's on its structure, in r²SCAN+rVV10, PBEsol and the LDA: 7 values are off by a mean 15%, 16% and 15%, or with signs 15%, 16% and 15% (mark 10%). That misses.", "Undoped oxides' gaps, mostly optical ones, in HSE06, the dielectric-dependent hybrid, r²SCAN+rVV10, PBEsol and the LDA: 18 values are off by a mean 8%, 6%, 29%, 42% and 40%, or with signs −2.6%, 3.0%, −29%, −42% and −40% (mark 10%); 11 changes are off by 38%, 20%, 38%, 48% and 43% of their mean size (mark 50%); the sign is right in 10, 11, 10, 9 and 10 of 11 (mark 80%). That passes.", "No superlattice has a check against measurements.", "A ferroelectric cell's permittivity is that of one frozen domain. So a dopant or strain that makes it more polar can lower it here, and yet raise it at room temperature, by bringing the Curie point nearer. No such permittivity has a check against measurements.", "A finer k-mesh moved a soft mode's force constant by up to 0.1 eV/Å² in rutile, anatase and SrTiO₃, which is about 3% of a permittivity of 100, and 30% of one of 1,000. Equivalent axes can differ by as much. Four cases were repeated whole on finer meshes, which moved their gaps by under 1%.", "In the first 63 repeats in Quantum ESPRESSO, with other potentials, PBEsol's 1/ε differed by a median 3%. Soft crystals differed more: KTaO₃'s permittivity was about 330 here and 2,500 there, and BaO's 109 and 75.", "The learned potential slightly favours polar forms. Of the first 135 cells that were searched again from another seed, two ended lower, by 1 and 4 meV per formula unit. "], "doubts": ["Some of these results are doubtful; see the notes after them."], "static_permittivity_normal_to_the_layers": {"r²SCAN+rVV10": 54.1, "PBEsol": 63.0, "LDA": 57.4}, "static_permittivity_along_a_b_c": {"r²SCAN+rVV10": [30.2, 30.2, 54.1], "PBEsol": [34.9, 34.9, 63.0], "LDA": [33.7, 33.7, 57.4]}, "mean_static_permittivity": {"r²SCAN+rVV10": 38.1, "PBEsol": 44.2, "LDA": 41.6}, "principal_static_permittivities": {"r²SCAN+rVV10": [27.1, 33.2, 54.1], "PBEsol": [31.0, 38.7, 63.0], "LDA": [29.7, 37.7, 57.4]}, "optical_permittivity_along_a_b_c": {"PBEsol on the r²SCAN+rVV10 structure": [5.11, 5.11, 5.37], "PBEsol": [5.12, 5.12, 5.37], "LDA": [5.2, 5.2, 5.45]}, "normal to the layers": {"static_permittivity's_numerical_range": {"r²SCAN+rVV10": [52.7, 55.7], "PBEsol": [60.9, 65.3], "LDA": [55.8, 59.2]}, "permittivity_between_fields_of_±1_MV_per_cm": {"r²SCAN+rVV10": 53.4, "PBEsol": 62.0, "LDA": 56.9}, "polarisation_gained_in_each_field_uC_per_cm2": {"r²SCAN+rVV10": [4.64, 4.64], "PBEsol": [5.4, 5.4], "LDA": [4.95, 4.95]}, "energy_stored_in_each_field_J_per_cm3": {"r²SCAN+rVV10": [2.3, 2.3], "PBEsol": [2.67, 2.67], "LDA": [2.43, 2.43]}}, "soft_mode_along_a_b_c_per_cm": {"r²SCAN+rVV10": [133, 133, 139], "PBEsol": [120, 120, 124], "LDA": [131, 131, 143]}, "its_share_of_the_ions'_permittivity": {"r²SCAN+rVV10": [0.15, 0.15, 0.35], "PBEsol": [0.24, 0.24, 0.48], "LDA": [0.13, 0.13, 0.38]}, "the_cell's_lowest_and_highest_optical_vibration_per_cm": {"PBEsol": [-26, 812]}, "gap_eV": {"r²SCAN+rVV10": 3.23, "PBEsol": 2.77, "LDA": 2.73, "HSE06": 4.33, "dielectric-dependent hybrid": 4.54}, "dielectric-dependent_hybrid's_share_of_exact_exchange": 0.192, "space_group": {"r²SCAN+rVV10": "Amm2, with a polar distortion", "PBEsol": "Amm2, with a polar distortion", "LDA": "Pmc2_1, with a polar distortion"}, "a_b_c_A": {"r²SCAN+rVV10": [4.151, 4.151, 4.047], "PBEsol": [4.138, 4.138, 4.032], "LDA": [4.087, 4.087, 4.015]}, "angles_deg": {"r²SCAN+rVV10": [90.0, 90.0, 90.3], "PBEsol": [90.0, 90.0, 90.4], "LDA": [90.0, 90.0, 90.3]}, "volume_per_formula_unit_A3": {"r²SCAN+rVV10": 69.72, "PBEsol": 69.05, "LDA": 67.06}, "mean_polar_shift_of_Ti_along_a_b_c_A": {"r²SCAN+rVV10": [-0.173, 0.173, 0.0], "PBEsol": [-0.175, 0.175, 0.0], "LDA": [-0.153, 0.153, 0.0]}, "polarisation_of_the_ions'_shifts_by_formal_charges_uC_per_cm2": {"r²SCAN+rVV10": 18.6, "PBEsol": 19.8, "LDA": 17.5}, "mean_angle_at_the_anions_that_join_octahedra_deg": {"r²SCAN+rVV10": 173.9, "PBEsol": 173.6, "LDA": 170.7}, "saddles_that_it_left": {"LDA": ["Amm2, with a vibration of 55i per cm, for a gain of 2.21 meV per formula unit"]}, "what_explains_them_in_r²SCAN+rVV10": {"by_element": {"Ba": {"mean_bond_A": 2.903, "shortest_bond_A": 2.821, "coordination": 11.8, "largest_shift_A": 0.12, "mean_PBEsol_born_charge_along_a_b_c_e": [2.8, 2.8, 2.72]}, "Ti": {"mean_bond_A": 1.909, "shortest_bond_A": 1.843, "coordination": 4.4, "largest_shift_A": 0.24, "mean_PBEsol_born_charge_along_a_b_c_e": [5.11, 5.11, 6.04]}, "Zr": {"mean_bond_A": 2.088, "shortest_bond_A": 2.064, "coordination": 6.0, "largest_shift_A": 0.06, "mean_PBEsol_born_charge_along_a_b_c_e": [6.22, 6.22, 6.55]}, "O": {"largest_shift_A": 0.1, "mean_PBEsol_born_charge_along_a_b_c_e": [-2.82, -2.82, -3.01]}}, "framework's_bonds": {"ideal": 48, "lost": 0, "new": 0}, "valence_edge": {"over_the_mean_potential_at_the_oxygen_cores_eV": 121.9, "elements'_shares": {"O": 0.99}}, "conduction_edge": {"over_the_mean_potential_at_the_oxygen_cores_eV": 125.13, "elements'_shares": {"Ti": 0.68, "Zr": 0.23, "O": 0.07}}}, "changes": {"from": "perovskite BaTiO₃, stress-free", "1000 over the mean static permittivity": {"r²SCAN+rVV10": 5.7, "PBEsol": 4.7, "LDA": 12.8, "methods_agree_on_the_sign": "yes"}, "the gap, in eV": {"r²SCAN+rVV10": 0.48, "PBEsol": 0.45, "LDA": 0.6, "HSE06": 0.46, "dielectric-dependent hybrid": 0.66, "methods_agree_on_the_sign": "yes"}}, "r²SCAN+rVV10_structure": {"cell_A": [[8.301, -0.025, 0.0], [-0.025, 8.301, 0.0], [0.0, 0.0, 8.094]], "fractional_positions": {"Ba": "0.9955 0.0045 0.0083; 0.9955 0.0045 0.4917; 0.9955 0.5045 0.0083; 0.9955 0.5045 0.4917; 0.4955 0.0045 0.0083; 0.4955 0.0045 0.4917; 0.4955 0.5045 0.0083; 0.4955 0.5045 0.4917", "Ti": "0.2336 0.2664 0.2500; 0.2336 0.7664 0.2500; 0.7336 0.2664 0.2500; 0.7336 0.7664 0.2500", "Zr": "0.2495 0.2505 0.7500; 0.2495 0.7505 0.7500; 0.7495 0.2505 0.7500; 0.7495 0.7505 0.7500", "O": "0.2557 0.2443 0.0116; 0.0121 0.2489 0.2500; 0.2511 0.9879 0.2500; 0.2557 0.2443 0.4884; 0.0009 0.2496 0.7500; 0.2504 0.9991 0.7500; 0.2557 0.7443 0.0116; 0.0121 0.7489 0.2500; 0.2511 0.4879 0.2500; 0.2557 0.7443 0.4884; 0.0009 0.7496 0.7500; 0.2504 0.4991 0.7500; 0.7557 0.2443 0.0116; 0.5121 0.2489 0.2500; 0.7511 0.9879 0.2500; 0.7557 0.2443 0.4884; 0.5009 0.2496 0.7500; 0.7504 0.9991 0.7500; 0.7557 0.7443 0.0116; 0.5121 0.7489 0.2500; 0.7511 0.4879 0.2500; 0.7557 0.7443 0.4884; 0.5009 0.7496 0.7500; 0.7504 0.4991 0.7500"}}, "notes_on_the_results": {"doubts": ["In r²SCAN+rVV10, PBEsol and the LDA the cell is polar, so its permittivity may be a frozen ferroelectric's, and far from that at room temperature.", "In PBEsol a vibration is so flat that the space group, and the directions of any tilts or polarisation, aren't settled."]}, "run_times": ["a search with the learned potential PET-MAD, 3 runs (20 to 40 atoms): 70 to 127 s each on 16 vCPUs (AMD EPYC, Intel Xeon).", "PBEsol relaxation in VASP, 4 runs (40 atoms): 322 to 410 s each on 32 vCPUs (AMD EPYC, Intel Xeon).", "PBEsol forces on displaced atoms in VASP, 2 runs (40 atoms): 1,815 to 1,877 s each on 32 vCPUs (AMD EPYC).", "r²SCAN+rVV10 relaxation in VASP, 2 runs (40 atoms): 865 to 1,637 s each on 32 vCPUs (AMD EPYC, Intel Xeon).", "PBEsol permittivity and Born charges by perturbation theory in VASP, 2 runs (40 atoms): 1,579 to 2,835 s each on 32 vCPUs (AMD EPYC, Intel Xeon).", "r²SCAN+rVV10 forces on displaced atoms in VASP, 3 runs (40 atoms): 1,044 to 1,505 s each on 32 vCPUs (AMD EPYC, Intel Xeon).", "r²SCAN+rVV10 relaxation under constant forces in VASP (40 atoms): 1,310 s on 32 vCPUs (AMD EPYC).", "r²SCAN+rVV10 levels on a fine mesh in VASP (40 atoms): 858 s on 32 vCPUs (Intel Xeon).", "PBEsol relaxation under constant forces in VASP (40 atoms): 379 s on 32 vCPUs (Intel Xeon).", "PBEsol levels on a fine mesh in VASP, 2 runs (40 atoms): 440 to 574 s each on 32 vCPUs (AMD EPYC).", "LDA relaxation in VASP, 2 runs (40 atoms): 406 to 799 s each on 32 vCPUs (AMD EPYC).", "LDA forces on displaced atoms in VASP, 4 runs (40 atoms): 307 to 1,125 s each on 32 vCPUs (AMD EPYC, Intel Xeon).", "LDA permittivity and Born charges by perturbation theory in VASP (40 atoms): 2,710 s on 32 vCPUs (Intel Xeon).", "LDA relaxation under constant forces in VASP (40 atoms): 432 s on 32 vCPUs (AMD EPYC).", "LDA levels on a fine mesh in VASP (40 atoms): 901 s on 32 vCPUs (AMD EPYC).", "HSE06 single point in VASP, 3 runs (20 to 40 atoms): 317 to 1,207 s each on 32 vCPUs (AMD EPYC).", "dielectric-dependent hybrid single point in VASP (40 atoms): 815 s on 32 vCPUs (AMD EPYC).", "PBEsol relaxation in VASP, 8 runs (20 atoms): 161 to 1,376 s each on 16 vCPUs (AMD EPYC, Intel Xeon).", "PBEsol forces on displaced atoms in VASP, 3 runs (20 atoms): 767 to 1,087 s each on 16 vCPUs (AMD EPYC).", "r²SCAN+rVV10 relaxation in VASP, 3 runs (20 atoms): 628 to 1,271 s each on 16 vCPUs (AMD EPYC, Intel Xeon).", "PBEsol permittivity and Born charges by perturbation theory in VASP, 2 runs (20 atoms): 784 to 1,120 s each on 16 vCPUs (AMD EPYC, Intel Xeon).", "r²SCAN+rVV10 forces on displaced atoms in VASP, 4 runs (20 atoms): 716 to 1,099 s each on 16 vCPUs (AMD EPYC).", "LDA relaxation in VASP, 2 runs (20 atoms): 174 to 296 s each on 16 vCPUs (AMD EPYC, Intel Xeon).", "LDA forces on displaced atoms in VASP, 2 runs (20 atoms): 508 to 547 s each on 16 vCPUs (AMD EPYC).", "PBEsol levels on a fine mesh in VASP, 2 runs (20 atoms): 147 to 291 s each on 16 vCPUs (AMD EPYC, Intel Xeon)."]}